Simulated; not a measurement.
{"formula": "La3Ag3In8", "space_group": "Immm", "property": "plasma frequency and Fermi velocity", "method": {"name": "r²SCAN", "program": "The DFT code and BoltzTraP2 26.3.1", "known_error": "In our tests on 28 metals, its plasma frequencies missed the measured ones by 13% in the median and were mostly too high, most of all in the magnets Fe and FeSn, at 1.7 and 2.6 times the measured."}, "notes": ["BoltzTraP2 interpolated the bands from 5940 irreducible k-points. The sums over the Fermi surface are at 300 K, without spin–orbit coupling. The plasma frequency is Drude's, unscreened. All electrons are taken to have one mean free path λ, which isn't calculated. Correlations that make electrons heavier are left out."], "values": {"plasma_frequency_eV": 2.33, "rms_fermi_velocity_1e5_m_per_s": 4.96, "resistivity_times_mean_free_path_1e-16_ohm_m2": 48.1, "lowest_plasma_frequency_eV": 1.91, "highest_plasma_frequency_eV": 2.7, "resistivity_times_mean_free_path_along_best_axis_1e-16_ohm_m2": 36.9, "resistivity_times_mean_free_path_along_worst_axis_1e-16_ohm_m2": 65.9}, "structure": {"cell": {"a": 4.853, "b": 10.309, "c": 14.01}, "sites": [["La", "2a", 0, 0, 0], ["La", "4i", 0, 0, 0.2956], ["Ag", "2d", 0.5, 0, 0.5], ["Ag", "4h", 0, 0.1647, 0.5], ["In", "8l", 0, 0.2918, 0.1356], ["In", "8l", 0, 0.3615, 0.3498]], "relaxed_in": "r²SCAN", "starting_structure": "a calculated one from the Alexandria database"}, "ground_state": {"method": "r²SCAN", "program": "dft", "energy_above_hull_meV_per_atom": 1, "magnetic_order": "none"}, "notes_on_the_results": {"notes": ["The plasma frequency is 2.70 eV along a, 2.32 along c and 1.91 along b, with a root mean square of 2.33. On their own k-mesh, these sums have 0.21 states per eV and atom at the Fermi level.", "The resistivity times λ is 36.9 × 10⁻¹⁶ Ω m² along a, 49.7 along c and 65.9 along b, with a harmonic mean of 48.1."]}, "run_times": {"this_property": ["r²SCAN single point with band energies, 15 runs (14 atoms, 135 k-points): from 12 s (bands at 54 k-points) to 1.7 min (bands at 1,485 k-points) on 16 vCPUs, summing to 16 min.", "BoltzTraP2, band interpolation and Boltzmann transport, 5 runs (14 atoms, 6 bands): from 2 s (282 irreducible k-points) to 28 s (2,022 irreducible k-points) on 4 vCPUs (AMD EPYC), summing to 44 s.", "BoltzTraP2, band interpolation and Boltzmann transport (14 atoms, 6 bands, 5,940 irreducible k-points): 1.7 min on 32 vCPUs (Intel Xeon).", "Together these used 5.3 vCPU-hours."]}}